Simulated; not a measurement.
{"series": "A metal's adatom takes a ligand from the terrace and desorbs (the metal and its face: Re on Re(0001); the element that it takes: F; the atoms of that element that it already has: 2; its other ligands, which are O atoms: 0)", "what_changes": "the atoms of that element on the cell's terrace", "about": "These values are gathered from the members' own records, and the series may have further members that aren't given here. A pair of members is compared in the methods that have both. The methods disagree on it if two put it in opposite orders, each by more than any stated margin, and it's otherwise too close to tell if one is within that margin. Signs are counted likewise. A percentage is null where the mean size is within the margin. Agreement between methods doesn't show that they're right.", "quantities": [{"quantity": "the barrier to the ligand's uptake, from the lowest earlier minimum, in eV", "methods_and_checks": ["Plane-wave PAW DFT on slabs in the DFT code, with no zero-point terms. A learned potential proposed the structures, r²SCAN+rVV10 converged them, and any other method is a single point on those. This sort of step hasn't been checked against measurements. In a related check of 14 measured bonds of H, O, Cl and I atoms to metals, r²SCAN+rVV10 overbound by a mean 12% (28% in the four with a halogen), where RPBE erred by 5%. RPBE has no dispersion term, so can put a state that dispersion binds, as it does a large adsorbed molecule, far too high. The methods' agreement is therefore also counted without it. Each member's path starts from just one arrangement. So a difference of several tenths of an eV, or as much as a barrier itself, may only reflect the side from which the ligand comes, or a missed path."], "members": [{"member": "1", "note": "Its own record lists a doubt. It counts from a form of the surface 0.15 eV below the prepared one. The barrier counts from before a move of 2.8 Å to the path's start, whose own saddle wasn't located. ", "r²SCAN+rVV10": 0.83, "rev-vdW-DF2": 0.68, "RPBE": 0.57}, {"member": "4", "note": "Its own record lists a doubt. The barrier counts from before a move of 2.7 Å to the path's start, whose own saddle wasn't located. ", "r²SCAN+rVV10": 0.76, "rev-vdW-DF2": 0.62, "RPBE": 0.51}], "agreement": {"margin": 0.03, "all methods but RPBE": {"on_each_member's_sign": {"agree": 2, "disagree": 0}, "on_each_pair's_order": {"agree": 1, "disagree": 0}}, "all methods": {"on_each_member's_sign": {"agree": 2, "disagree": 0}, "on_each_pair's_order": {"agree": 1, "disagree": 0}}, "rev-vdW-DF2 against r²SCAN+rVV10": {"on_each_member's_sign": {"agree": 2, "disagree": 0}, "on_each_pair's_order": {"agree": 1, "disagree": 0}, "mean_difference": -0.145, "mean_absolute_difference_as_percent_of_the_mean_size": 18.2, "mean_absolute_difference_in_changes_between_members_as_percent_of_their_mean_size": 14.3}, "RPBE against r²SCAN+rVV10": {"on_each_member's_sign": {"agree": 2, "disagree": 0}, "on_each_pair's_order": {"agree": 1, "disagree": 0}, "mean_difference": -0.255, "mean_absolute_difference_as_percent_of_the_mean_size": 32.1, "mean_absolute_difference_in_changes_between_members_as_percent_of_their_mean_size": 14.3}}}, {"quantity": "the reaction energy of the ligand's uptake, to the lowest adsorbed product found, in eV", "methods_and_checks": ["Plane-wave PAW DFT on slabs in the DFT code, with no zero-point terms. A learned potential proposed the structures, r²SCAN+rVV10 converged them, and any other method is a single point on those. This sort of step hasn't been checked against measurements. In a related check of 14 measured bonds of H, O, Cl and I atoms to metals, r²SCAN+rVV10 overbound by a mean 12% (28% in the four with a halogen), where RPBE erred by 5%. RPBE has no dispersion term, so can put a state that dispersion binds, as it does a large adsorbed molecule, far too high. The methods' agreement is therefore also counted without it."], "members": [{"member": "1", "note": "Its own record lists a doubt. It counts from a form of the surface 0.15 eV below the prepared one.", "r²SCAN+rVV10": 0.2, "rev-vdW-DF2": 0.11, "RPBE": 0.11}, {"member": "4", "note": "Its own record lists a doubt.", "r²SCAN+rVV10": 0.2, "rev-vdW-DF2": 0.11, "RPBE": 0.09}], "agreement": {"margin": 0.03, "all methods but RPBE": {"on_each_member's_sign": {"agree": 2, "disagree": 0}, "on_each_pair's_order": {"agree": 0, "disagree": 0, "too_close_to_tell": 1}}, "all methods": {"on_each_member's_sign": {"agree": 2, "disagree": 0}, "on_each_pair's_order": {"agree": 0, "disagree": 0, "too_close_to_tell": 1}}, "rev-vdW-DF2 against r²SCAN+rVV10": {"on_each_member's_sign": {"agree": 2, "disagree": 0}, "on_each_pair's_order": {"agree": 0, "disagree": 0, "too_close_to_tell": 1}, "mean_difference": -0.09, "mean_absolute_difference_as_percent_of_the_mean_size": 45.0, "mean_absolute_difference_in_changes_between_members_as_percent_of_their_mean_size": null}, "RPBE against r²SCAN+rVV10": {"on_each_member's_sign": {"agree": 2, "disagree": 0}, "on_each_pair's_order": {"agree": 0, "disagree": 0, "too_close_to_tell": 1}, "mean_difference": -0.1, "mean_absolute_difference_as_percent_of_the_mean_size": 50.0, "mean_absolute_difference_in_changes_between_members_as_percent_of_their_mean_size": null}}}, {"quantity": "the desorption energy of the lowest adsorbed product found, in eV", "methods_and_checks": ["Plane-wave PAW DFT on slabs in the DFT code, with no zero-point terms. A learned potential proposed the structures, r²SCAN+rVV10 converged them, and any other method is a single point on those. This sort of step hasn't been checked against measurements. In a related check of 14 measured bonds of H, O, Cl and I atoms to metals, r²SCAN+rVV10 overbound by a mean 12% (28% in the four with a halogen), where RPBE erred by 5%. RPBE has no dispersion term, so can put a state that dispersion binds, as it does a large adsorbed molecule, far too high. The methods' agreement is therefore also counted without it."], "members": [{"member": "1", "note": "Its own record lists a doubt.", "r²SCAN+rVV10": 5.13, "rev-vdW-DF2": 4.89, "RPBE": 3.67}, {"member": "4", "note": "Its own record lists a doubt.", "r²SCAN+rVV10": 5.03, "rev-vdW-DF2": 4.78, "RPBE": 3.6}], "agreement": {"margin": 0.03, "all methods but RPBE": {"on_each_member's_sign": {"agree": 2, "disagree": 0}, "on_each_pair's_order": {"agree": 1, "disagree": 0}}, "all methods": {"on_each_member's_sign": {"agree": 2, "disagree": 0}, "on_each_pair's_order": {"agree": 1, "disagree": 0}}, "rev-vdW-DF2 against r²SCAN+rVV10": {"on_each_member's_sign": {"agree": 2, "disagree": 0}, "on_each_pair's_order": {"agree": 1, "disagree": 0}, "mean_difference": -0.245, "mean_absolute_difference_as_percent_of_the_mean_size": 4.8, "mean_absolute_difference_in_changes_between_members_as_percent_of_their_mean_size": 10.0}, "RPBE against r²SCAN+rVV10": {"on_each_member's_sign": {"agree": 2, "disagree": 0}, "on_each_pair's_order": {"agree": 1, "disagree": 0}, "mean_difference": -1.45, "mean_absolute_difference_as_percent_of_the_mean_size": 28.4, "mean_absolute_difference_in_changes_between_members_as_percent_of_their_mean_size": 30.0}}}, {"quantity": "the reaction energy, to the product in the gas, in eV", "methods_and_checks": ["Plane-wave PAW DFT on slabs in the DFT code, with no zero-point terms. A learned potential proposed the structures, r²SCAN+rVV10 converged them, and any other method is a single point on those. This sort of step hasn't been checked against measurements. In a related check of 14 measured bonds of H, O, Cl and I atoms to metals, r²SCAN+rVV10 overbound by a mean 12% (28% in the four with a halogen), where RPBE erred by 5%. RPBE has no dispersion term, so can put a state that dispersion binds, as it does a large adsorbed molecule, far too high. The methods' agreement is therefore also counted without it."], "members": [{"member": "1", "note": "Its own record lists a doubt. It counts from a form of the surface 0.15 eV below the prepared one.", "r²SCAN+rVV10": 5.33, "rev-vdW-DF2": 5.01, "RPBE": 3.78}, {"member": "4", "note": "Its own record lists a doubt.", "r²SCAN+rVV10": 5.23, "rev-vdW-DF2": 4.89, "RPBE": 3.69}], "agreement": {"margin": 0.03, "all methods but RPBE": {"on_each_member's_sign": {"agree": 2, "disagree": 0}, "on_each_pair's_order": {"agree": 1, "disagree": 0}}, "all methods": {"on_each_member's_sign": {"agree": 2, "disagree": 0}, "on_each_pair's_order": {"agree": 1, "disagree": 0}}, "rev-vdW-DF2 against r²SCAN+rVV10": {"on_each_member's_sign": {"agree": 2, "disagree": 0}, "on_each_pair's_order": {"agree": 1, "disagree": 0}, "mean_difference": -0.33, "mean_absolute_difference_as_percent_of_the_mean_size": 6.3, "mean_absolute_difference_in_changes_between_members_as_percent_of_their_mean_size": 20.0}, "RPBE against r²SCAN+rVV10": {"on_each_member's_sign": {"agree": 2, "disagree": 0}, "on_each_pair's_order": {"agree": 1, "disagree": 0}, "mean_difference": -1.55, "mean_absolute_difference_as_percent_of_the_mean_size": 29.3, "mean_absolute_difference_in_changes_between_members_as_percent_of_their_mean_size": 10.0}}}]}